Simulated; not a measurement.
{"formula": "C17H19NO2", "space_group": "P-1", "property": "orbital make-up of the electronic states", "method": {"name": "r²SCAN+rVV10, with Löwdin's projections of the states", "program": "our DFT code", "known_error": "In our tests on 61 crystals, our DFT code and VASP agreed within 0.05 eV on a centre and 1 point on a share nine times in ten, but another choice of orbitals often changes a share by 10 to 60% of itself, and typically moves a centre by 0.1 eV, or by 0.3 for an early metal's d and 0.7 for a metal's p."}, "notes": ["Our DFT code projects the states on free atoms' orbitals, made orthogonal by Löwdin's method, and our own script averages over energy, so counts and shares are approximate.", "A shell's centre is the mean energy of the middle 80% of its filled states, over all its element's atoms, and its marks are the means around their 10% and 90% points. Its count includes its share of the bonds, so a formally empty shell has one too.", "What a shell has below the lowest energy that is counted, as in the 2s bands of N, O and F, is left out, so its count can be short.", "Energies are from the valence-band top, and states are counted down to −12 eV. A shell may have gaps between its marks, so its centre is a mean and needn't be a level. Weight in a distant band can pull a mark far out, and the centre too.", "The shares of the highest filled and the lowest empty state are means over any states that are degenerate with them. Those within 0.3 eV can differ, since a flatter band nearby can outweigh that state.", "The rest of the states lies in shells that aren't named, such as most elements' outer s, or in no orbital, as between the atoms.", "The remaining notes are on the crystal's structure and ground state.", "In a crystal of molecules, the gap in r²SCAN+rVV10 was typically 35 to 45% narrower than by G₀W₀ in our tests."], "values": {"filled_shells": {"C 2p": {"electrons_per_atom": 2.8, "centre_eV": -5.11, "lower_mark_eV": -9.1, "upper_mark_eV": -1.4}, "H 1s": {"electrons_per_atom": 0.7, "centre_eV": -5.53, "lower_mark_eV": -9.3, "upper_mark_eV": -3.0}, "O 2p": {"electrons_per_atom": 4.1, "centre_eV": -4.92, "lower_mark_eV": -8.4, "upper_mark_eV": -1.5}, "N 2p": {"electrons_per_atom": 3.5, "centre_eV": -3.66, "lower_mark_eV": -8.9, "upper_mark_eV": -0.5}}, "shares_within_0.3_eV_of_the_valence_band_top_percent": {"C 2p": 66, "O 2p": 19, "N 2p": 11, "H 1s": 3, "the rest": 2}, "shares_within_0.3_eV_of_the_conduction_band_bottom_percent": {"C 2p": 74, "N 2p": 18, "O 2p": 3, "H 1s": 1, "the rest": 4}, "shares_of_the_highest_filled_state_percent": {"C 2p": 64, "O 2p": 22, "N 2p": 10, "H 1s": 3, "the rest": 2}, "shares_of_the_lowest_empty_state_percent": {"C 2p": 75, "N 2p": 17, "O 2p": 3, "H 1s": 1, "the rest": 4}}, "structure": {"cell": {"a": 7.27, "b": 7.028, "c": 14.446, "alpha": 86.16, "beta": 81.62, "gamma": 72.59}, "sites": [["C", "2i", 0.0021, 0.4665, 0.1762], ["C", "2i", 0.0392, 0.7906, 0.128], ["C", "2i", 0.1118, 0.1768, 0.9258], ["C", "2i", 0.0973, 0.6124, 0.1781], ["C", "2i", 0.1226, 0.2238, 0.5464], ["C", "2i", 0.1559, 0.4972, 0.8753], ["C", "2i", 0.1473, 0.9337, 0.3429], ["C", "2i", 0.2103, 0.3185, 0.9275], ["C", "2i", 0.1999, 0.7469, 0.3852], ["C", "2i", 0.23, 0.1948, 0.235], ["C", "2i", 0.2661, 0.6462, 0.8754], ["C", "2i", 0.2875, 0.0071, 0.2868], ["C", "2i", 0.3774, 0.2791, 0.9829], ["C", "2i", 0.3748, 0.6863, 0.604], ["C", "2i", 0.3967, 0.627, 0.371], ["C", "2i", 0.4644, 0.299, 0.683], ["C", "2i", 0.4813, 0.891, 0.2756], ["H", "2i", -0.0025, 0.0254, 0.3496], ["H", "2i", 0.1095, 0.9055, 0.132], ["H", "2i", 0.1393, 0.0879, 0.5091], ["H", "2i", 0.1564, 0.0382, 0.9657], ["H", "2i", 0.1802, 0.1847, 0.6132], ["H", "2i", 0.1979, 0.3179, 0.5037], ["H", "2i", 0.2125, 0.5874, 0.2215], ["H", "2i", 0.2605, 0.6942, 0.9464], ["H", "2i", 0.2072, 0.7774, 0.8324], ["H", "2i", 0.2732, 0.6252, 0.576], ["H", "2i", 0.3611, 0.4037, 0.0278], ["H", "2i", 0.3145, 0.39, 0.6946], ["H", "2i", 0.3282, 0.7136, 0.6786], ["H", "2i", 0.3493, 0.2473, 0.1976], ["H", "2i", 0.3895, 0.1449, 0.0269], ["H", "2i", 0.3802, 0.8246, 0.5667], ["H", "2i", 0.4201, 0.5791, 0.8493], ["H", "2i", 0.4094, 0.0546, 0.7681], ["H", "2i", 0.5153, 0.2593, 0.9366], ["O", "2i", 0.0768, 0.6612, 0.4389], ["O", "2i", 0.4316, 0.4437, 0.4116], ["N", "2i", 0.0514, 0.2878, 0.2282]], "relaxed_in": "r²SCAN+rVV10", "starting_structure": "a measured one from the Crystallography Open Database"}, "ground_state": {"method": "r²SCAN+rVV10", "program": "our DFT code", "energy_above_hull_meV_per_atom": 185, "magnetic_order": "none"}, "notes_on_the_results": {"notes": ["The remaining notes are on the crystal's structure and ground state.", "Its volume ends 9% smaller and its cell's c ends 8% shorter than in the measured structure from which it began. The calculation leaves out thermal and zero-point expansion."]}, "run_times": {"this_property": ["Our DFT code, r²SCAN+rVV10 single point with density of states (78 atoms, 48 k-points, 288-point k-mesh for the density of states): 11 min on 16 vCPUs (Intel Xeon)."]}}